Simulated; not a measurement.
{"formula": "KCdZn2(BO3)2F", "space_group": "P-31c", "property": "dielectric response", "method": {"name": "r²SCAN perturbation theory, at 0 K", "program": "dft", "known_error": "In our tests against measurements, in r²SCAN, electronic permittivities of main-group and closed-shell compounds were typically 4% too high (65 crystals), and static ones under 20 were 4% off (85, mostly measured at room temperature)."}, "notes": ["The indices and the reflectance, at normal incidence, hold well below the gap and above the vibrations, and the polarisability is by Clausius and Mossotti's relation. A single permittivity is a mean over directions, and the single index and the reflectance follow from the mean electronic permittivity. The principal indices are listed lowest first, and the birefringence is their spread.", "Tensors have x along a and y in the plane of a and b, and a Born tensor is that of the atom at its site's listed position, with a row for each direction of the field.", "The listed frequencies are harmonic, at Γ and transverse, with each degenerate set given once. Stability away from Γ wasn't calculated.", "The remaining notes are on the crystal's structure and ground state.", "The gap in r²SCAN is typically 20 to 30% too narrow, by our tests."], "values": {"static_permittivity": 7.58, "electronic_permittivity": 2.85, "ionic_permittivity": 4.73, "refractive_index": 1.69, "principal_refractive_indices": [1.602, 1.728, 1.728], "birefringence": 0.127, "reflectance_below_the_gap": 0.065, "electronic_polarisability_Å3_per_formula_unit": 15.0, "static_permittivity_tensor": [[7.54, 0, 0], [0, 7.54, 0], [0, 0, 7.66]], "electronic_permittivity_tensor": [[2.99, 0, 0], [0, 2.99, 0], [0, 0, 2.57]], "born_charges_e": [{"site": "K", "mean": 1.23, "tensor": [[1.12, 0, 0], [0, 1.12, 0], [0, 0, 1.46]]}, {"site": "Cd", "mean": 2.32, "tensor": [[2.43, 0, 0], [0, 2.43, 0], [0, 0, 2.11]]}, {"site": "Zn", "mean": 2.09, "tensor": [[2.17, 0.06, 0], [-0.06, 2.17, 0], [0, 0, 1.91]]}, {"site": "B", "mean": 2.05, "tensor": [[2.86, 0.21, 0], [-0.21, 2.86, 0], [0, 0, 0.42]]}, {"site": "O", "mean": -1.76, "tensor": [[-1.89, -0.55, 0.11], [-0.45, -2.36, -0.17], [0.16, -0.07, -1.02]]}, {"site": "F", "mean": -1.29, "tensor": [[-0.87, 0, 0], [0, -0.87, 0], [0, 0, -2.14]]}], "infrared_active_frequencies_cm-1": [39, 94, 100, 128, 129, 142, 143, 204, 209, 219, 338, 338, 391, 473, 670, 671, 718, 951, 1243, 1243], "permittivity_that_each_adds": [0.02, 0.08, 0.26, 0.45, 0.89, 0.49, 0.27, 0.54, 0.0, 0.14, 0.76, 0.21, 0.16, 0.03, 0.0, 0.05, 0.03, 0.0, 0.0, 0.36], "other_optical_frequencies_cm-1": [63, 91, 92, 105, 112, 119, 139, 181, 190, 207, 220, 252, 255, 267, 333, 333, 437, 440, 453, 490, 668, 668, 726, 727, 737, 950, 951, 951, 1242, 1243], "highest_polar_longitudinal_frequency_cm-1": 1356}, "structure": {"cell": {"a": 5.026, "c": 15.094}, "sites": [["K", "2a", 0, 0, 0.25], ["Cd", "2b", 0, 0, 0], ["Zn", "4f", "1/3", "2/3", 0.1165], ["B", "4f", "1/3", "2/3", 0.5953], ["O", "12i", 0.0671, 0.3856, 0.5956], ["F", "2c", "1/3", "2/3", 0.25]], "relaxed_in": "r²SCAN", "starting_structure": "a measured one from the Crystallography Open Database"}, "ground_state": {"method": "r²SCAN", "program": "dft", "energy_above_hull_meV_per_atom": 0, "magnetic_order": "none"}, "notes_on_the_results": {"notes": ["Of the 4.73 that the ions add to the mean permittivity, 0.89 comes from the vibration at 129 cm⁻¹ (kinetic energy 37% O, 33% Cd, 14% Zn and 13% K), 0.76 from that at 338 cm⁻¹ (58% O, 28% Zn and 11% B) and 0.54 from that at 204 cm⁻¹ (41% Cd and 41% O). The lowest vibration that adds 0.1 or more is at 100 cm⁻¹ (65% K and 15% Cd), and adds 0.26. The polar vibrations' mean frequency, weighted by what each adds and taken over inverse squares, is 165 cm⁻¹. That leaves out those under 100 cm⁻¹, which together add only 0.10.", "The lowest optical vibration's kinetic energy is 38% Cd, 31% Zn and 26% O, and the highest one's 74% B and 26% O.", "The structure's symmetry forbids piezoelectricity."]}, "run_times": {"this_property": ["r²SCAN DFPT Γ-point phonons, permittivity and Born charges with their ground state (26 atoms, 48 k-points, further k-points of its own for the field's response): 46 s on 16 vCPUs (AMD EPYC)."]}}